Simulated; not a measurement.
{"formula": "YRh2Sn", "space_group": "P4/mmm", "property": "plasma frequency and Fermi velocity", "method": {"name": "r²SCAN", "program": "The DFT code and BoltzTraP2 26.3.1", "known_error": "In our tests on 28 metals, its plasma frequencies missed the measured ones by 13% in the median and were mostly too high, most of all in the magnets Fe and FeSn, at 1.7 and 2.6 times the measured."}, "notes": ["BoltzTraP2 interpolated the bands from 1704 irreducible k-points. The sums over the Fermi surface are at 300 K, without spin–orbit coupling. The plasma frequency is Drude's, unscreened. All electrons are taken to have one mean free path λ, which isn't calculated. Correlations that make electrons heavier are left out."], "caution": "The crystal's structure or ground state is in some doubt; see the notes after the results.", "values": {"plasma_frequency_eV": 3.96, "rms_fermi_velocity_1e5_m_per_s": 4.56, "resistivity_times_mean_free_path_1e-16_ohm_m2": 16.4, "lowest_plasma_frequency_eV": 2.9, "highest_plasma_frequency_eV": 5.5, "resistivity_times_mean_free_path_along_best_axis_1e-16_ohm_m2": 9.07, "resistivity_times_mean_free_path_along_worst_axis_1e-16_ohm_m2": 27.5}, "structure": {"cell": {"a": 4.475, "c": 3.614}, "sites": [["Y", "1a", 0, 0, 0], ["Rh", "2e", 0, 0.5, 0.5], ["Sn", "1c", 0.5, 0.5, 0]], "relaxed_in": "r²SCAN", "starting_structure": "a calculated one from the Open Quantum Materials Database"}, "ground_state": {"method": "r²SCAN", "program": "dft", "energy_above_hull_meV_per_atom": 42, "magnetic_order": "none"}, "notes_on_the_results": {"notes": ["The plasma frequency is 2.90 eV in the ab plane and 5.50 along c, with a root mean square of 3.96. On their own k-mesh, these sums have 0.52 states per eV and atom at the Fermi level.", "The resistivity times λ is 27.5 × 10⁻¹⁶ Ω m² in the ab plane and 9.07 along c, with a harmonic mean of 16.4.", "The remaining notes are on the crystal's structure and ground state.", "The crystal lies 42 meV per atom above another structure of this formula, one from OQMD in space group I4/mmm."]}, "run_times": {"this_property": ["r²SCAN single point with band energies, 6 runs (4 atoms, 588 k-points): from 11 s (bands at 112 k-points) to 20 s (bands at 648 k-points) on 4 vCPUs, summing to 89 s.", "r²SCAN single point with band energies (4 atoms, 588 k-points, bands at 1,704 k-points): 13 s on 16 vCPUs (Intel Xeon).", "BoltzTraP2, band interpolation and Boltzmann transport, 4 runs (4 atoms, 4 bands): from 6 s (112 irreducible k-points) to 22 s (1,704 irreducible k-points) on 4 vCPUs (AMD EPYC), summing to 46 s.", "Together these used 12 vCPU-minutes."]}}